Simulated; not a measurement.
{"formula": "MgCl2·6H2O", "space_group": "C2/m", "property": "band gap under pressure", "method": {"name": "r²SCAN+rVV10, from cells of slightly less and more volume with the shape and atoms relaxed, at 0 K", "program": "dft", "known_error": "In our tests of r²SCAN on nine mostly stiff crystals without moments, the gap's dE/d ln V was on average 1.0 eV from the measured one and its dE/dP 7 meV per GPa, though a soft crystal's error per GPa can be many times that."}, "notes": ["Its molecules, chains or layers are only weakly bound to one another, so the modulus, and any slope per GPa, is rough.", "The remaining notes are on the crystal's structure and ground state.", "In a crystal of molecules, the gap in r²SCAN+rVV10 was typically 35 to 45% narrower than by G₀W₀ in our tests."], "caution": "Some of these results are doubtful; see the notes after them.", "structure": {"cell": {"a": 9.791, "b": 6.789, "c": 6.079, "beta": 93.02}, "sites": [["Mg", "2a", 0, 0, 0], ["O", "4i", 0.201, 0, 0.1098], ["O", "8j", 0.0455, 0.2178, 0.78], ["H", "4i", 0.2395, 0, 0.2609], ["H", "4i", 0.2761, 0, 0.0128], ["H", "8j", 0.0232, 0.307, 0.2862], ["H", "8j", 0.1192, 0.2053, 0.6804], ["Cl", "4i", 0.3121, 0, 0.6065]], "relaxed_in": "r²SCAN+rVV10", "starting_structure": "a measured one from the Crystallography Open Database"}, "values": {"gap_slope_with_pressure_meV_per_GPa": 118, "gap_slope_with_log_volume_eV": -2.86, "least_direct_gap_slope_with_log_volume_eV": -2.81, "hydrostatic_bulk_modulus_GPa": 24.2}, "ground_state": {"method": "r²SCAN+rVV10", "program": "dft", "energy_above_hull_meV_per_atom": 1, "band_gap_eV": 5.54, "magnetic_order": "none"}, "notes_on_the_results": {"notes": ["With 2% less and more volume (steps of 0.02 in ln V), and the shape and atoms relaxed, the pressure changes by +0.51 and −0.46 GPa, which is a bulk modulus of 24.2 GPa. Each 1% of volume changes a by 0.16%, b by 0.69% and c by 0.16%, and the angles too.", "The r²SCAN+rVV10 gap changes by +57 meV when squeezed and by −58 meV when stretched, so dE/d ln V is −2.86 eV and dE/dP is 118.3 meV per GPa.", "The least direct gap changes by +56 meV when squeezed and by −57 meV when stretched, so its dE/d ln V is −2.81 eV and its dE/dP is 116.0 meV per GPa.", "Its elastic constants didn't settle whether the structure is mechanically stable, and these results are for it with its symmetry kept."]}, "run_times": {"this_property": ["r²SCAN+rVV10 relaxation in a fixed cell, 9 runs (21 atoms, 192 k-points): from 6 s (1 step) to 17 s (6 steps) on 16 vCPUs, summing to 93 s.", "r²SCAN+rVV10 single point with band energies, 3 runs (21 atoms, 48 k-points, bands at 59 k-points): 5 to 12 s each on 16 vCPUs, summing to 22 s.", "Together these used 31 vCPU-minutes."]}}